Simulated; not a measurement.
{"formula": "Rb2BrF", "space_group": "P4/nmm", "property": "effective masses", "method": {"name": "r²SCAN+rVV10 without spin–orbit coupling or phonons, as the bare bands' conductivity masses, averaged over each edge's carriers at 300 K", "program": "The DFT code and BoltzTraP2 26.3.1", "known_error": "We have no test on bands as narrow as its holes', whose masses depend strongly on the functional, and whose real carriers often hop as small polarons, while in our tests the electrons' masses of 12 semiconductors were 8% off HSE06's."}, "notes": ["A carrier's mass is the harmonic mean over directions.", "The distance to the next band is the least at one k-point, among the states within 0.1 eV of the edge.", "Spin–orbit coupling splits a degenerate valence top, and can make the holes' density-of-states mass lighter.", "The remaining notes are on the crystal's structure and ground state.", "The gap of a halide in r²SCAN+rVV10 is typically 25 to 35% too narrow, by our tests."], "structure": {"origin_choice": 2, "cell": {"a": 5.043, "c": 9.942}, "sites": [["Rb", "2a", 0.75, 0.25, 0], ["Rb", "2c", 0.25, 0.25, 0.3504], ["Br", "2c", 0.25, 0.25, 0.698], ["F", "2c", 0.25, 0.25, 0.092]], "relaxed_in": "r²SCAN+rVV10", "starting_structure": "a calculated one from the Alexandria database"}, "values": {"electron_mass_mₑ": 0.46, "electron_masses_by_direction_mₑ": {"in the ab plane": 0.42, "along c": 0.57}, "electron_density_of_states_mass_mₑ": 0.46, "effective_density_of_conduction_states_at_300_K_per_cm3": 7.7e+18, "conduction_bottom_at": "Γ", "distance_to_the_next_conduction_band_eV": 1.2, "hole_mass_mₑ": 5.6, "hole_masses_by_direction_mₑ": {"in the ab plane": 5.4, "along c": 6.0}, "hole_density_of_states_mass_mₑ": 14, "effective_density_of_valence_states_at_300_K_per_cm3": 1.4e+21, "valence_top_at": "Γ", "distance_to_the_next_valence_band_eV": 0.0}, "ground_state": {"method": "r²SCAN+rVV10", "program": "dft", "energy_above_hull_meV_per_atom": 30, "magnetic_order": "none"}, "notes_on_the_results": {"notes": ["Three bands meet at the valence top, to within 5 meV."]}, "run_times": {"this_property": ["r²SCAN+rVV10 single point with band energies, 2 runs (8 atoms, 75 k-points): 6 s (bands at 19 k-points) and 10 s (bands at 30 k-points) on 4 vCPUs.", "r²SCAN+rVV10 single point with band energies, 4 runs (8 atoms, 75 k-points): from 6 s (bands at 107 k-points) to 8 s (bands at 320 k-points) on 16 vCPUs, summing to 28 s.", "BoltzTraP2, band interpolation and Boltzmann transport (8 atoms, 7 bands, 274 irreducible k-points): 7 s on 4 vCPUs (AMD EPYC).", "Together these used 9.0 vCPU-minutes."]}}